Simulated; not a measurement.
{"formula": "KB21H18", "space_group": "C2", "property": "Seebeck coefficient against doping and temperature", "of": {"carriers": "holes"}, "method": {"name": "Boltzmann equation at a constant relaxation time, on HSE06's bands with spin–orbit coupling, as our own script fitted them to its levels and r²SCAN's", "program": "The DFT code and BoltzTraP2 26.3.1", "known_error": "In our only tests with gaps over 1 eV in r²SCAN, on three oxides and TiCoSb, whose gaps reach 2.2 eV, it fell short of all 14 measured coefficients, typically by a third."}, "notes": ["BoltzTraP2 interpolated the bands from 84 k-points that symmetry leaves distinct, and misses further points near the edges by about 2 meV.", "Each mass is that of one parabolic band with as many holes and the same conductivity or Seebeck coefficient.", "The values without an axis are for grains of all orientations side by side. In so low a symmetry the axes are the conductivity's principal ones, which are found anew at each doping and temperature.", "While one sign of carrier conducts, the coefficient depends on how the relaxation time changes with energy, and not on its length. The second set of values has scattering in proportion to the density of states, which in doped crystals missed measurements by more, nearly always falling short, and sometimes had the wrong sign.", "Doping only moves the Fermi level in the static crystal's bands, which is crude at 10²¹ per cm³. Phonon drag and polarons are left out, and whether the crystal can be so doped or so heated isn't calculated.", "The remaining notes are on the crystal's structure and ground state.", "The gap in r²SCAN is typically 20 to 30% too narrow, by our tests."], "caution": "Some of these results are doubtful; see the notes after them.", "values": {"net_doping_per_cm3": [1e+18, 1e+19, 1e+20, 1e+21], "seebeck_coefficient_microvolt_per_K": {"300 K": [733, 535, 336, 133], "600 K": [792, 593, 395, 198], "900 K": [831, 633, 434, 237]}, "seebeck_coefficient_with_scattering_by_density_of_states_microvolt_per_K": {"300 K": [719, 521, 322, 125], "600 K": [788, 590, 392, 196], "900 K": [842, 644, 446, 252]}, "seebeck_coefficient_by_axis_microvolt_per_K": {"best conducting": {"300 K": [740, 542, 342, 138], "600 K": [791, 592, 394, 195], "900 K": [826, 627, 429, 231]}, "second": {"300 K": [717, 519, 320, 117], "600 K": [785, 587, 389, 193], "900 K": [833, 635, 437, 242]}, "third": {"300 K": [800, 602, 403, 204], "600 K": [848, 649, 451, 251], "900 K": [869, 671, 472, 273]}}, "conductivity_over_relaxation_time_1e18_per_ohm_m_s": {"300 K": [0.0021, 0.021, 0.21, 1.7], "600 K": [0.0011, 0.011, 0.11, 0.99], "900 K": [0.00079, 0.0079, 0.078, 0.73]}, "conductivity_over_relaxation_time_by_axis_1e18_per_ohm_m_s": {"best conducting": {"300 K": [0.0038, 0.038, 0.37, 3.1], "600 K": [0.002, 0.02, 0.2, 1.8], "900 K": [0.0014, 0.014, 0.14, 1.3]}, "second": {"300 K": [0.0025, 0.024, 0.24, 1.8], "600 K": [0.0012, 0.012, 0.12, 1.0], "900 K": [0.00082, 0.0082, 0.081, 0.75]}, "third": {"300 K": [0.00019, 0.0019, 0.019, 0.19], "600 K": [0.00017, 0.0017, 0.017, 0.17], "900 K": [0.00015, 0.0015, 0.015, 0.15]}}, "fermi_level_below_the_valence_band_top_eV": {"300 K": [-0.19, -0.13, -0.07, 0.0], "600 K": [-0.41, -0.29, -0.17, -0.05], "900 K": [-0.65, -0.47, -0.3, -0.11]}, "conductivity_mass_in_electron_masses": {"300 K": [13, 13, 13, 17], "600 K": [25, 25, 25, 29], "900 K": [36, 36, 36, 39]}, "seebeck_mass_in_electron_masses": {"300 K": [6.4, 6.4, 6.3, 5.2], "600 K": [5.0, 5.0, 5.0, 4.7], "900 K": [4.6, 4.6, 4.5, 4.4]}, "highest_power_factor_over_relaxation_time_1e10_W_per_m_K2_s": {"300 K": 3.6, "600 K": 3.9, "900 K": 4.1}, "doping_at_that_power_factor_per_cm3": {"300 K": 5e+20, "600 K": 1e+21, "900 K": 1e+21}, "seebeck_coefficient_at_that_power_factor_microvolt_per_K": {"300 K": 195, "600 K": 198, "900 K": 237}, "gap_of_these_bands_eV": 5.42}, "structure": {"cell": {"a": 12.555, "b": 7.132, "c": 16.903, "beta": 95.56}, "sites": [["K", "2a", 0, -0.03, 0], ["K", "2b", 0, 0.2034, 0.5], ["B", "4c", 0.0197, 0.7564, 0.7096], ["B", "4c", 0.0359, 0.7834, 0.6093], ["B", "4c", 0.0477, 0.5541, 0.6532], ["B", "4c", 0.0717, 0.6978, 0.8393], ["B", "4c", 0.0984, 0.9474, 0.6796], ["B", "4c", 0.1187, 0.5752, 0.75], ["B", "4c", 0.1231, 0.465, 0.8456], ["B", "4c", 0.1332, 0.6286, 0.5805], ["B", "4c", 0.1513, 0.8218, 0.7663], ["B", "4c", 0.1606, 0.6372, 0.9205], ["B", "4c", 0.1632, 0.0997, 0.1755], ["B", "4c", 0.164, 0.8659, 0.5963], ["B", "4c", 0.1764, 0.8574, 0.8714], ["B", "4c", 0.1863, 0.494, 0.6608], ["B", "4c", 0.2087, 0.3362, 0.1821], ["B", "4c", 0.2104, 0.218, 0.0921], ["B", "4c", 0.2363, 0.4323, 0.791], ["B", "4c", 0.2382, 0.8984, 0.6876], ["B", "4c", 0.2402, 0.1916, 0.3678], ["B", "4c", 0.2425, 0.9818, 0.108], ["B", "4c", 0.2478, 0.1609, 0.2632], ["H", "4c", 0.0192, 0.4369, 0.3597], ["H", "4c", 0.018, 0.7298, 0.15], ["H", "4c", 0.0425, 0.8267, 0.4316], ["H", "4c", 0.0656, 0.7806, 0.2692], ["H", "4c", 0.067, 0.1039, 0.6845], ["H", "4c", 0.0658, 0.3371, 0.8565], ["H", "4c", 0.071, 0.0657, 0.1788], ["H", "4c", 0.1246, 0.629, 0.983], ["H", "4c", 0.1292, 0.5558, 0.5168], ["H", "4c", 0.1576, 0.005, 0.9], ["H", "4c", 0.1495, 0.2735, 0.0388], ["H", "4c", 0.1489, 0.4618, 0.1866], ["H", "4c", 0.1575, 0.1683, 0.3954], ["H", "4c", 0.1835, 0.9703, 0.5445], ["H", "4c", 0.2057, 0.8576, 0.0672], ["H", "4c", 0.1979, 0.5192, 0.3059], ["H", "4c", 0.2153, 0.3404, 0.6489], ["H", "4c", 0.2415, 0.7826, 0.2313]], "relaxed_in": "r²SCAN", "starting_structure": "a measured one from the Crystallography Open Database"}, "ground_state": {"method": "r²SCAN", "program": "dft", "energy_above_hull_meV_per_atom": 0, "magnetic_order": "none"}, "notes_on_the_results": {"notes": ["The holes are so heavy that they may hop rather than move in bands, which the calculation assumes.", "The bands are r²SCAN's, corrected by a fit to HSE06's own levels at 46 k-points. Near the edges the fit misses a point that is left out of it by about 10 meV, on average.", "The bands have a gap of 5.42 eV, against a gap of 4.67 eV in r²SCAN with spin–orbit coupling.", "Within 0.3 eV of their top, the valence bands have maxima at a point near k = (0.3, 0.17, 0.37) (one valley), at a point near k = (0.43, 0, −0.04) (2 valleys, 0.01 eV lower), at a point near k = (0.02, 0.25, 0.17) (2 valleys, 0.02 eV lower), at Γ (one valley, shared by 2 bands, 0.09 eV lower) and further off at other points. Here k is in the reciprocal axes of the conventional cell. Near the valence band's top the fit misses one of HSE06's own levels by 39 meV, so a valley there may be only the fit's, and the holes' masses and coefficients may be well off. Valleys with a barrier of under 15 meV between them count as one.", "The highest power factor is sought among the dopings of 10¹⁷ to 10²¹ per cm³ that give the coefficient the carriers' own sign, and leave the Fermi level within 0.5 eV of the gap. At 600 and 900 K it is still rising at one of those limits."]}, "run_times": {"this_property": ["r²SCAN+SOC single point with band energies, 5 runs (80 atoms, 15 k-points): from 41 s (bands at 4 k-points) to 1.8 min (bands at 21 k-points) on 16 vCPUs, summing to 6.1 min.", "Gaussian-process model of a hybrid's correction to the bands, 4 runs: 1 to 2 s each on 4 vCPUs (Intel Xeon), summing to 6 s.", "HSE06+SOC single point with band energies, 7 runs (80 atoms, 9 k-points, bands at 6 k-points, light settings): 15 to 28 min each on 8 vCPUs (Intel Xeon), summing to 2.4 h.", "BoltzTraP2, band interpolation and Boltzmann transport (80 atoms, 24 bands, 84 irreducible k-points): 3 s on 4 vCPUs (Intel Xeon).", "BoltzTraP2, band interpolation and search for valleys (80 atoms, 24 bands, 84 irreducible k-points): 2 s on 4 vCPUs (Intel Xeon).", "Together these used 21 vCPU-hours."]}}